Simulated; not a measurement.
{"property": "how strain changes a point defect's energies", "host": "B20 CoSi", "formula": "CoSi", "defect": "Mg on a site of Co", "symbol": "Mg_Co", "method": "Plane-wave PAW DFT, in a supercell of 128 sites with 4×4×4 k-points, Methfessel–Paxton smearing of 0.2 eV and the defect's own symmetry, at 0 K and without vibrations, dispersion or spin–orbit coupling. It started on that site and was rattled and relaxed, and no other site was searched. PBEsol relaxed the atoms to 0.005 eV/Å without strain, and to 0.01 at each strain of the series. r²SCAN and RPBE each moved the atoms again, without strain. Each method has its own lattice and elastic constants, and its cutoff's middle is 390 eV in PBEsol, 570 eV in r²SCAN and 390 eV in RPBE. Each relaxed cell was searched for lower electronic states of that symmetry. A strained one starts from the unstrained structure and magnetic order, so another form may come lower under strain. Dipoles come from the stress less the perfect supercell's, averaged over the defect's own symmetry.", "known_error": "On about 4×4×4 k-points the main method (PBEsol, or RPBE in Fe, Co and Ni) missed 63 measured volumes of solutes and vacancies in elemental metals by just over 25% of their mean size on average, with every clear sign right, which narrowly fails a mark that was set beforehand. It was worst in iron and for both vacancies that were checked, whose contractions came out about twice the measured ones. No compound was checked. The series' departures from straight lines depend on the k-mesh, and are unsure.", "definitions": "Strain and stress are positive in tension. The conventional cell's a lies along x and its b in the plane of x and y, and tensors are listed as xx, yy, zz, yz, xz and xy. The elastic dipole is minus the formation energy's slope in the strain, with the atoms' chemical potentials fixed. The relaxation volume is that energy's slope in the pressure, where 1 Å³ is 6.24 meV/GPa. It's the crystal's change of volume at a fixed number of sites. An atom's listed neighbours are only its nearest, and may leave out bonds that are over about a tenth longer. Under biaxial strain the crystal is a film on the named plane with a free face, and under uniaxial stress a bar along the named direction with free sides, both by linear elasticity.", "notes": [], "host_crystal": {"space_group": "P2_13", "a_b_c_Å": {"PBEsol": [4.385, 4.385, 4.385], "r²SCAN": [4.382, 4.382, 4.382], "RPBE": [4.458, 4.458, 4.458]}, "volume_per_atom_Å3": {"PBEsol": 10.54, "r²SCAN": 10.52, "RPBE": 11.08}, "bulk_modulus_GPa": {"PBEsol": 241, "r²SCAN": 246, "RPBE": 208}, "elastic_constants_in_PBEsol_GPa": {"C11": 406, "C12": 159, "C44": 131}}, "structure_in_PBEsol": {"point_group_within_0.04_Å": "3", "in_words": "One Mg has 7 Si at 2.45 to 2.54 Å and 6 Co at 2.59 to 2.69 Å, and lies on a site of Co, which in the perfect crystal has 7 neighbours at a mean 2.35 Å.", "nearest_atoms_Å": ["Mg 0.00 0.00 0.00", "Si -1.42 -1.42 -1.42", "Si 0.01 0.85 -2.33", "Si 0.85 -2.33 0.01", "Si -2.33 0.01 0.85", "Si 2.37 0.01 0.91", "Si 0.01 0.91 2.37", "Si 0.91 2.37 0.01", "Co 2.09 0.88 -1.26", "Co 0.88 -1.26 2.09", "Co -1.26 2.09 0.88", "Co 0.85 -1.31 -2.19", "Co -2.19 0.85 -1.31", "Co -1.31 -2.19 0.85"]}, "Bader_charges_and_volumes_in_PBEsol": "Mg +1.55 e and 4.5 Å³; the perfect host's Co -0.54 e and 11.1 Å³; the perfect host's Si +0.54 e and 10.0 Å³", "elastic_dipole_eV": {"PBEsol": [12.6, 12.6, 12.6, 1.5, 1.5, 1.5], "r²SCAN": [13.2, 13.2, 13.2, 1.6, 1.6, 1.6], "RPBE": [11.7, 11.7, 11.7, 1.4, 1.4, 1.4]}, "relaxation_volume_Å3": {"PBEsol": 8.4, "r²SCAN": 8.6, "RPBE": 9.0}, "slopes_of_the_formation_energy": {"meV_per_%_of_biaxial_strain": {"(0 0 1)": {"PBEsol": -154, "r²SCAN": -163, "RPBE": -141}}, "meV_per_%_of_strain_under_uniaxial_stress": {"[1 0 0]": {"PBEsol": -55, "r²SCAN": -59, "RPBE": -50}}}, "agreement_of_the_methods": "Each of the defect's volumes and slopes has 3 methods. Of the 3 that aren't close to zero, they agree on every sign, and their range is a median 13% of the largest size.", "series_in_PBEsol": {"hydrostatic_pressure": {"volume_change_%": [-1.5, 0.0, 1.5], "pressure_GPa": [3.76, 0.0, -3.48], "defect": {"change_in_formation_energy_meV": [191, 0, -188], "mean_distance_from_Mg_to_its_7_nearest_Si_Å": [2.487, 2.503, 2.518]}}, "biaxial_strain_on_(0 0 1)": {"strain_%": [-2.0, -1.0, 0.0, 1.0, 2.0], "stress_GPa": [-9.63, -4.6, 0.0, 4.21, 8.05], "volume_change_per_unit_strain": 1.22, "defect": {"change_in_formation_energy_meV": [326, 158, 0, -149, -287], "mean_distance_from_Mg_to_its_7_nearest_Si_Å": [2.478, 2.49, 2.503, 2.515, 2.528]}}, "uniaxial_stress_along_[1 0 0]": {"strain_%": [-1.0, 0.0, 1.0], "stress_GPa": [-3.31, 0.0, 3.02], "volume_change_per_unit_strain": 0.44, "defect": {"change_in_formation_energy_meV": [57, 0, -53], "mean_distance_from_Mg_to_its_7_nearest_Si_Å": [2.498, 2.503, 2.507]}}}, "run_times": ["PBEsol relaxation, in the DFT code (128 atoms): 46 s on 32 vCPUs (Intel Xeon).", "PBEsol relaxation and search for lower states of the perfect supercell, in the DFT code (128 atoms): 75 s on 32 vCPUs (AMD EPYC).", "PBEsol relaxation and search for lower states, in the DFT code (128 atoms): 379 s on 32 vCPUs (Intel Xeon).", "PBEsol relaxations and searches for lower states under strain of the perfect supercell, in the DFT code, 3 runs (128 atoms): 165 to 366 s each on 32 vCPUs (AMD EPYC).", "PBEsol relaxations and searches for lower states under strain, in the DFT code, 3 runs (128 atoms): 485 to 1,202 s each on 32 vCPUs (AMD EPYC, Intel Xeon).", "r²SCAN relaxation and search for lower states of the perfect supercell, in the DFT code (128 atoms): 139 s on 32 vCPUs (AMD EPYC).", "r²SCAN relaxation and search for lower states, in the DFT code (128 atoms): 502 s on 32 vCPUs (AMD EPYC).", "RPBE relaxation and search for lower states of the perfect supercell, in the DFT code (128 atoms): 73 s on 32 vCPUs (AMD EPYC).", "RPBE relaxation and search for lower states, in the DFT code (128 atoms): 226 s on 32 vCPUs (AMD EPYC)."]}